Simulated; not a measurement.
{"formula": "ScTiAs", "space_group": "I4/mmm", "property": "plasma frequency and Fermi velocity", "method": {"name": "r²SCAN", "program": "The DFT code and BoltzTraP2 26.3.1", "known_error": "In our tests on 28 metals, its plasma frequencies missed the measured ones by 13% in the median and were mostly too high, most of all in the magnets Fe and FeSn, at 1.7 and 2.6 times the measured."}, "notes": ["BoltzTraP2 interpolated the bands from 2769 irreducible k-points. The sums over the Fermi surface are at 300 K, without spin–orbit coupling, averaged over magnetic domains. The plasma frequency is Drude's, unscreened. All electrons are taken to have one mean free path λ, which isn't calculated. Correlations that make electrons heavier are left out.", "These are the figures of the magnetic order that is given, and can change much with that order.", "The remaining notes are on the crystal's structure and ground state.", "r²SCAN can give a metal moments that are too large, or that the real one lacks, and can choose the wrong order."], "caution": "The crystal's structure or ground state is in some doubt; see the notes after the results.", "values": {"plasma_frequency_eV": 2.0, "rms_fermi_velocity_1e5_m_per_s": 2.32, "resistivity_times_mean_free_path_1e-16_ohm_m2": 30.3, "lowest_plasma_frequency_eV": 1.9, "highest_plasma_frequency_eV": 2.05, "resistivity_times_mean_free_path_along_best_axis_1e-16_ohm_m2": 29.7, "resistivity_times_mean_free_path_along_worst_axis_1e-16_ohm_m2": 31.8}, "structure": {"cell": {"a": 3.818, "c": 14.729}, "sites": [["Sc", "4e", 0, 0, 0.1768], ["Ti", "4c", 0, 0.5, 0], ["As", "4e", 0, 0, 0.367]], "relaxed_in": "r²SCAN", "starting_structure": "a calculated one from the Open Quantum Materials Database"}, "ground_state": {"method": "r²SCAN", "program": "dft", "energy_above_hull_meV_per_atom": 11, "magnetic_order": "antiferromagnetic"}, "notes_on_the_results": {"notes": ["The plasma frequency is 2.05 eV in the ab plane and 1.90 along c, with a root mean square of 2.00. On their own k-mesh, these sums have 0.51 states per eV and atom at the Fermi level.", "The resistivity times λ is 29.7 × 10⁻¹⁶ Ω m² in the ab plane and 31.8 along c, with a harmonic mean of 30.3.", "The remaining notes are on the crystal's structure and ground state.", "The crystal lies 11 meV per atom above another structure of this formula, one from Alexandria in space group P4/nmm.", "In its magnetic order, a distortion shifts atoms by up to 0.03 Å, which is averaged out in the structure that is given."]}, "run_times": {"this_property": ["r²SCAN single point with band energies, 16 runs (24 atoms, 200 k-points, spin-polarised): from 92 s (bands at 68 k-points) to 4.5 min (bands at 461 k-points) on 16 vCPUs (AMD EPYC), summing to 51 min.", "BoltzTraP2, band interpolation and Boltzmann transport, 5 runs (24 atoms, 26 bands): from 4 s (140 irreducible k-points) to 43 s (2,769 irreducible k-points) on 4 vCPUs (AMD EPYC), summing to 69 s.", "Together these used 14 vCPU-hours."]}}